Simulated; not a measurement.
{"formula": "ReNCl4", "space_group": "I4", "property": "band gap under pressure", "method": {"name": "r²SCAN+rVV10, from cells of slightly less and more volume with the shape and atoms relaxed, at 0 K", "program": "dft", "known_error": "In our tests of r²SCAN on nine mostly stiff crystals without moments, the gap's dE/d ln V was on average 1.0 eV from the measured one and its dE/dP 7 meV per GPa, though a soft crystal's error per GPa can be many times that."}, "notes": ["Its molecules, chains or layers are only weakly bound to one another, so the modulus, and any slope per GPa, is rough.", "The slopes leave out spin–orbit coupling, which can change them.", "The remaining notes are on the crystal's structure and ground state.", "The gap of a halide in r²SCAN+rVV10 is typically 25 to 35% too narrow, by our tests."], "caution": "Some of these results are doubtful; see the notes after them.", "values": {"gap_slope_with_pressure_meV_per_GPa": -84.0, "gap_slope_with_log_volume_eV": 1.3, "least_direct_gap_slope_with_log_volume_eV": 0.8, "hydrostatic_bulk_modulus_GPa": 15.5}, "structure": {"cell": {"a": 8.216, "c": 4.002}, "sites": [["Re", "2a", 0, 0, 0], ["N", "2a", 0, 0, 0.4161], ["Cl", "8c", 0.0756, 0.7351, 0.9121]], "relaxed_in": "r²SCAN+rVV10", "starting_structure": "a calculated one from the Materials Project"}, "ground_state": {"method": "r²SCAN+rVV10", "program": "dft", "energy_above_hull_meV_per_atom": 108, "band_gap_eV": 1.14, "band_gap_with_spin_orbit_eV": 1.13, "magnetic_order": "none"}, "notes_on_the_results": {"notes": ["With 2% less and more volume (steps of 0.02 in ln V), and the shape and atoms relaxed, the pressure changes by +0.34 and −0.28 GPa, which is a bulk modulus of 15.5 GPa. Each 1% of volume changes a by 0.44% and c by 0.13%.", "The r²SCAN+rVV10 gap changes by −26 meV when squeezed and by +26 meV when stretched, so dE/d ln V is 1.30 eV and dE/dP is −84.0 meV per GPa.", "The least direct gap changes by −15 meV when squeezed and by +17 meV when stretched, so its dE/d ln V is 0.80 eV and its dE/dP is −51.7 meV per GPa.", "A slope of under 1 eV in the volume is within the method's error, so even its sign is unsure.", "The remaining notes are on the crystal's structure and ground state.", "Learned potentials relaxed some other structures of this formula and put them higher, and DFT didn't calculate them, so one may still be lower."]}, "run_times": {"this_property": ["r²SCAN+rVV10 relaxation in a fixed cell, 5 runs (6 atoms, 320 k-points): from 6 s (1 step) to 12 s (6 steps) on 16 vCPUs (AMD EPYC), summing to 43 s.", "r²SCAN+rVV10 single point with band energies, 3 runs (6 atoms, 81 k-points, bands at 38 k-points): 7 to 9 s each on 4 vCPUs (AMD EPYC), summing to 24 s.", "Together these used 13 vCPU-minutes."]}}